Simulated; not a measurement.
{"material": "amorphous Si₂₃Ag₂₀S₅₇", "nominal_atomic_percent": {"Ag": 20.0, "S": 57.0, "Si": 23.0}, "how_its_cells_were_made": "The learned potential PET-MAD-S 1.6 cooled 6 melts of about 100 atoms (starting temperature 1700 to 1900 K) at 18 to 21 K/ps, under 1 GPa and with its pressure corrected to DFT's, to 45% of their starting temperature, and then to 300 K in a few ps. VASP, in r²SCAN+rVV10 without spin, then relaxed each glass's atoms and volume at 0 K. The melts were cooled under a load, which was chosen to bring six trial glasses near their measured densities. So fast a quench leaves more disorder than a real glass has, and the composition may really crystallise or unmix.", "cell": "Number 3 of 6. One cell's values scatter about the glass's.", "atoms_in_the_cell": {"Ag": 20, "S": 57, "Si": 23}, "structure": {"method": "A learned potential's quench, last relaxed in r²SCAN+rVV10 by our DFT code.", "cubic_cell_side_angstrom": 12.974, "positions_angstrom": {"Ag": [[7.96, 10.76, 1.37], [4.41, 1.23, 8.81], [9.27, 10.09, 5.46], [11.04, 0.82, 4.66], [3.41, 1.46, 5.98], [0.28, 11.98, 6.18], [2.07, 0.02, 1.33], [4.87, 0.41, 2.36], [7.22, 2.06, 8.27], [6.68, 0.67, 11.02], [7.13, 12.47, 4.63], [9.16, 4.41, 12.86], [11.78, 9.34, 1.3], [9.23, 4.4, 8.27], [2.05, 10.48, 8.0], [12.52, 4.06, 0.61], [1.49, 4.77, 5.58], [0.58, 8.95, 6.12], [12.38, 11.43, 3.38], [11.51, 4.05, 6.02]], "S": [[2.87, 1.9, 3.04], [1.05, 10.64, 1.48], [3.8, 5.47, 3.11], [6.08, 3.06, 3.96], [9.76, 2.35, 6.81], [5.64, 7.97, 8.97], [12.56, 6.34, 5.71], [2.67, 8.98, 4.49], [9.21, 12.5, 3.3], [10.62, 3.44, 10.33], [5.52, 6.44, 5.68], [7.9, 8.29, 4.05], [6.72, 4.5, 8.56], [0.37, 2.14, 5.6], [10.69, 6.15, 2.91], [12.3, 12.05, 11.14], [4.6, 10.01, 6.86], [8.64, 4.84, 5.03], [9.38, 8.75, 1.05], [1.4, 8.1, 8.33], [3.18, 9.26, 10.87], [5.72, 5.9, 11.81], [10.91, 12.16, 6.71], [3.78, 8.39, 1.4], [2.45, 12.33, 5.26], [6.17, 0.25, 6.88], [2.02, 1.44, 12.03], [7.99, 10.32, 7.71], [0.02, 1.99, 12.17], [5.27, 11.15, 3.5], [6.3, 9.12, 12.46], [4.71, 2.98, 0.79], [0.77, 4.49, 10.01], [7.39, 2.96, 11.68], [9.15, 2.83, 2.25], [11.57, 9.36, 4.56], [12.57, 0.8, 2.43], [6.92, 0.01, 0.76], [12.59, 8.68, 11.39], [8.76, 7.08, 7.13], [2.24, 4.81, 0.08], [11.22, 9.72, 8.63], [9.41, 0.58, 9.63], [0.6, 7.42, 2.32], [3.65, 3.82, 6.37], [0.72, 4.12, 2.82], [7.51, 5.77, 1.8], [4.16, 3.33, 10.24], [10.18, 0.96, 0.09], [12.8, 1.3, 8.6], [8.54, 7.75, 10.38], [9.39, 10.7, 11.49], [5.88, 11.5, 9.94], [4.07, 11.73, 12.69], [2.59, 12.46, 9.36], [11.31, 6.43, 8.97], [11.23, 5.88, 12.56]], "Si": [[7.59, 6.64, 5.4], [2.91, 3.86, 1.98], [12.11, 7.38, 3.94], [2.0, 9.05, 2.43], [8.97, 7.29, 2.46], [6.18, 4.2, 10.54], [10.27, 12.62, 11.4], [10.77, 0.88, 7.95], [3.33, 3.21, 12.22], [4.22, 9.57, 12.69], [12.52, 8.18, 9.28], [7.76, 4.14, 3.2], [11.34, 10.22, 10.69], [6.05, 11.32, 7.76], [8.68, 0.72, 1.64], [0.73, 2.12, 3.57], [3.83, 10.78, 4.94], [12.61, 2.72, 10.15], [6.47, 7.64, 10.92], [4.78, 4.59, 4.78], [3.78, 11.3, 10.58], [7.67, 8.3, 8.51], [11.77, 5.24, 10.65]]}}, "density": {"method": "The volume that VASP's r²SCAN+rVV10 gave after the learned potential's quench.", "known_error": "It was about 4% under the measured density in 32 chalcogenide glasses and films.", "g_per_cm3": 3.52}, "thermal_conductivity": {"method": "Calculated by the harmonic theory of Allen and Feldman, in r²SCAN+rVV10 without spin, by our plane-wave PAW DFT code. That relaxed the cell's atoms again at its volume, to 0.003 eV/Å, and found its force constants by perturbation theory, at 420 eV and Γ. They were interpolated to 4×4×4 wavevectors, with the long-ranged forces of the Born charges. A mode's diffusivity sums its couplings to the others by the heat flux, and we gave that sum's delta function a Gaussian's standard deviation of 0.67 meV, which is four spacings of the lower half of the modes. The modes have Bose–Einstein statistics, and the structure is frozen at every temperature. Anharmonicity, the long free paths of sound waves, any electrons' heat and a film's interfaces are left out.", "known_error": "It usually reads low, and it failed its check on changes. For about 35 chalcogenide glasses and films at room temperature, it gave a median of about 0.75 of the measured value, and 0.6 to 1.15 for eight in ten. Most bulk selenides read about 0.7, as did Ge₂Sb₂Te₅, the best-measured film, while one laboratory's films and two Te-rich glasses mostly read high. It followed the changes among bulk Ge–Ga–Se glasses, but among like tellurides it did worse than assuming none. Other temperatures are unchecked, and many such glasses soften or crystallise below 600 K.", "cautions": ["Some of these results are doubtful; see the notes after them."], "at_300_k_w_per_m_k": 0.295, "along_x_y_and_z_at_300_k_w_per_m_k": [0.264, 0.326, 0.294], "by_temperature_w_per_m_k": {"100 K": 0.213, "150 K": 0.251, "200 K": 0.272, "250 K": 0.286, "300 K": 0.295, "400 K": 0.305, "500 K": 0.31, "600 K": 0.313}, "notes_on_the_results": {"cautions": ["In this cell, some interpolated modes away from Γ are imaginary, and are left out."]}}, "dielectric_response": {"method": "Perturbation theory in r²SCAN+rVV10 by our DFT code, on one shifted k-point, with the ions' part from the harmonic modes at Γ. One soft mode can dominate that part in a cell.", "known_error": "These weren't checked against measurements, and defect levels in a quenched cell's gap can inflate them. In 99 chalcogenide cells the electronic constant was a median 6% above that of a method in VASP, and the static one 9%.", "electronic_dielectric_constant": 5.6, "static_dielectric_constant": 11.2, "mean_born_charges_e": {"Ag": 1.04, "S": -1.48, "Si": 2.75}}, "run_times": ["r²SCAN+rVV10 relaxation, perturbation theory with a field and Allen–Feldman sums in our DFT code (100 atoms): 805 s on 16 vCPUs (AMD EPYC)."]}